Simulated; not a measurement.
{"formula": "Ag2HgI4", "space_group": "I-4", "property": "dielectric response", "method": {"name": "r²SCAN perturbation theory for the field, and r²SCAN+rVV10 finite displacements for the vibrations, at 0 K", "program": "dft", "known_error": "In our tests against measurements, in r²SCAN, electronic permittivities over 5, in transition metals' compounds, were typically 16% too high (12 crystals), and static ones under 20 in those compounds were 13% off (10, mostly measured at room temperature)."}, "notes": ["The indices and the reflectance, at normal incidence, hold well below the gap and above the vibrations, and the polarisability is by Clausius and Mossotti's relation. A single permittivity is a mean over directions, and the single index and the reflectance follow from the mean electronic permittivity. The principal indices are listed lowest first, and the birefringence is their spread.", "Tensors have x along a and y in the plane of a and b, and a Born tensor is that of the atom at its site's listed position, with a row for each direction of the field. An element's sites are numbered in the structure's order.", "The listed frequencies are harmonic, at Γ and transverse, with each degenerate set given once. Stability away from Γ wasn't calculated.", "The static permittivity is for a cell that keeps its shape, so it leaves out any part from a piezoelectric strain.", "The values leave out spin–orbit coupling.", "The remaining notes are on the crystal's structure and ground state.", "r²SCAN+rVV10 puts Cu's and Ag's filled d levels too high, so such a compound's gap is typically 1 to 2 eV too narrow, and can close.", "With spin–orbit coupling a gap in r²SCAN+rVV10 is usually too narrow, so it needn't be nearer the real one than the gap without."], "values": {"static_permittivity": 8.82, "electronic_permittivity": 5.24, "ionic_permittivity": 3.58, "refractive_index": 2.29, "principal_refractive_indices": [2.285, 2.292, 2.292], "birefringence": 0.007, "reflectance_below_the_gap": 0.154, "electronic_polarisability_Å3_per_formula_unit": 35.6, "static_permittivity_tensor": [[9.01, 0, 0], [0, 9.01, 0], [0, 0, 8.45]], "electronic_permittivity_tensor": [[5.25, 0, 0], [0, 5.25, 0], [0, 0, 5.22]], "born_charges_e": [{"site": "Ag1", "mean": 1.21, "tensor": [[1.27, -0.09, 0], [0.09, 1.27, 0], [0, 0, 1.08]]}, {"site": "Ag2", "mean": 1.2, "tensor": [[1.15, -0.05, 0], [0.05, 1.15, 0], [0, 0, 1.29]]}, {"site": "Hg", "mean": 2.56, "tensor": [[2.58, 0.25, 0], [-0.25, 2.58, 0], [0, 0, 2.54]]}, {"site": "I", "mean": -1.24, "tensor": [[-1.28, -0.51, -0.37], [-0.45, -1.22, -0.07], [-0.35, -0.01, -1.23]]}], "infrared_active_frequencies_cm-1": [23, 30, 34, 40, 98, 103, 105, 112, 121, 131], "permittivity_that_each_adds": [0.71, 0.33, 0.42, 0.16, 0.93, 0.35, 0.19, 0.38, 0.06, 0.04], "other_optical_frequencies_cm-1": [82, 107, 118], "highest_polar_longitudinal_frequency_cm-1": 134}, "structure": {"cell": {"a": 6.344, "c": 12.636}, "sites": [["Ag", "2a", 0, 0, 0], ["Ag", "2c", 0, 0.5, 0.25], ["Hg", "2b", 0, 0, 0.5], ["I", "8g", 0.23, 0.2703, 0.635]], "relaxed_in": "r²SCAN+rVV10", "starting_structure": "a measured one from the Crystallography Open Database"}, "ground_state": {"method": "r²SCAN+rVV10", "program": "dft", "energy_above_hull_meV_per_atom": 5, "magnetic_order": "none"}, "notes_on_the_results": {"notes": ["Of the 3.58 that the ions add to the mean permittivity, 0.93 comes from the vibration at 98 cm⁻¹ (kinetic energy 58% Ag and 34% I), 0.71 from that at 23 cm⁻¹ (42% Ag, 41% I and 17% Hg) and 0.42 from that at 34 cm⁻¹ (43% I, 29% Hg and 28% Ag). The polar vibrations' mean frequency, weighted by what each adds and taken over inverse squares, is 39 cm⁻¹.", "The lowest optical vibration's kinetic energy is 42% Ag, 41% I and 17% Hg, and the highest one's 73% I and 19% Hg."]}, "run_times": {"this_property": ["r²SCAN+rVV10 finite-difference Γ-point phonons with their ground state (7 atoms, 75 k-points): 49 s on 16 vCPUs (AMD EPYC).", "r²SCAN DFPT permittivity and Born charges with their ground state (7 atoms, 75 k-points, further k-points of its own for the field's response): 31 s on 16 vCPUs (AMD EPYC).", "Together these used 21 vCPU-minutes."]}}